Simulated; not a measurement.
{"formula": "Sr2SnO4", "space_group": "I4/mmm", "property": "point defect", "of": {"defect": "Sb on Sn's site"}, "method": {"name": "r²SCAN supercell at one k-point, searched from several starting structures in PBEsol, relaxed in VASP, given its energies by single points in our DFT code, corrected for its size, and set against HSE06's band edges", "program": "VASP 6.6.1 for the supercells' structures, with our DFT code for their energies, our DFT code for the band edges and the permittivity, and pydefect 0.10.1 for the correction", "known_error": "Twenty donors' levels were 0.15 eV from measured ones on average, but the seven deeper than 0.1 eV were 0.4 off and the worst 1.4; formation energies were 0.5 eV off for Schottky and Frenkel pairs, nearly all in halides, and a like calculation of neutral oxygen vacancies was 0.8 eV off. All those tests but the oxygen vacancies' had VASP's energies for the supercells, and not our DFT code's. The cells weren't relaxed again in our DFT code, which would usually change the energies only slightly."}, "notes": ["Charges from +1 to −1 were calculated, in a supercell of 63 atoms whose images lie 10.7 Å apart. There, at one mean-value k-point, away from Γ, VASP relaxed ten defect structures with PBEsol, and then, with r²SCAN, the best at each charge that the defect held. A relaxation stops, often at its first step in the second functional, once it is predicted to gain under 4 meV more in the first or 8 meV in the second, and that gain is counted. One that runs out of steps may have up to 50 meV left. The size correction (after Kumagai and Oba) uses a static permittivity of 12 to 28 by axis.", "The remaining notes are on the crystal's structure and ground state.", "The gap in r²SCAN is typically 20 to 30% too narrow, by our tests."], "caution": "Some of these results are doubtful; see the notes after them.", "structure": {"cell": {"a": 4.057, "c": 12.622}, "sites": [["Sr", "4e", 0, 0, 0.3537], ["Sn", "2a", 0, 0, 0], ["O", "4c", 0, 0.5, 0], ["O", "4e", 0, 0, 0.1633]], "relaxed_in": "r²SCAN", "starting_structure": "a calculated one from the Materials Project"}, "values": {"host_band_gap_eV": 4.51, "stable_charges": null, "transition_levels": [{"charges": "+1/0", "above_valence_band_eV": null, "below_conduction_band_eV": null}, {"charges": "0/-1", "above_valence_band_eV": null, "below_conduction_band_eV": null}], "formation_energy_with_fermi_level_at_valence_band_top_eV": {"+1": -2.82, "0": null, "-1": 5.43}, "formation_energy_with_fermi_level_in_mid_gap_eV": -0.57, "growth_for_these_energies": {"favours_the_defect": "most", "chemical_potentials_from_elements_at_0_K_eV": {"Sb": -0.08, "Sn": -0.72}, "in_equilibrium_with": ["solid Sr₂Sb₂O₅ (structure by analogy)", "solid Sr₆Sb₂O₁₁ (structure by analogy)"]}, "unpaired_electrons": {"+1": 0, "0": 1, "-1": 0}}, "ground_state": {"method": "r²SCAN", "program": "our DFT code", "energy_above_hull_meV_per_atom": 6, "magnetic_order": "none"}, "notes_on_the_results": {"notes": ["Aligned by the mean electrostatic potential, HSE06's valence-band top lies 0.77 eV below r²SCAN's, and its conduction-band bottom 0.14 eV above r²SCAN's, whose gap is 3.60 eV with the supercell's settings. These values leave out spin–orbit coupling, which hardly changes the ground state's gap. Unless it is said below, a deep level stays put while those edges move, so its depth changes by that edge's shift.", "The formation energies and levels are from single points in our DFT code with r²SCAN, at the same k-point, on the structures that VASP relaxed: the perfect cell's and the defect's at charges of +1, 0 and −1, and also as the trapped electron distorts it. The elements' energies are our DFT code's too, as the chemical potentials are. The structures, the spins, the orbitals that decide which states count and the relaxation that follows a capture are VASP's. So are r²SCAN's own gap and band edges above.", "The charges' crossing (+1/−1) lies 4.13 eV above the valence-band top.", "At a charge of +1, it has 6 O at 1.98 Å, where Sn had 6 O at 2.03 to 2.06 Å. At a charge of −1, it has 5 O at 1.99 to 2.25 Å, where Sn had 6 O at 2.03 to 2.06 Å (of which 1 O is now 2.67 Å away), and lies 0.4 Å off the site, and one O atom has moved 1.3 Å off its site. At a charge of 0 the defect has the localised electron. 27% of its orbital is on one Sb, with 19% in all on two O nearby. The Sb's 6 bonds to O, of 1.98 Å, lengthen by between 0.06 and 0.10 Å.", "The following capture's numbers are only for information, and aren't settled, since the energy of one of its two charges isn't. At a charge of 0 the defect can capture a hole from the valence-band top, which frees 3.99 eV. The atoms then move, by 1.3 amu^½ Å in mass-weighted distance, and give 1.06 eV to phonons, so the emission peaks at 2.93 eV. Of that relaxation, 0.41 eV is the correction for the cell's size, mostly for the ions' polarisation beyond it. The motion and its forces are only those within the cell. By the forces that set off that motion, the phonons' mean energy is 82 meV, and so the Huang–Rhys factor is 13. That makes the band 0.69 eV wide at half its height in the cold, and 0.72 eV at 300 K. The two states' parabolas cross 2.0 eV up, which is the classical barrier to capture without light. Any error in HSE06's gap passes into these energies.", "At a charge of 0 the electron is loosely trapped. In our tests such ones came out up to 1.1 eV deeper than in HSE06, so that charge's energy and levels aren't settled.", "These numbers aren't settled, and are only for information. The charges that came out stable are +1, 0 and −1. With the Fermi level at the valence-band top, the formation energy came out at 1.17 eV at a charge of 0. A localised carrier's energy is from an orbital of the distorted cell without it, and moves with its band edge from r²SCAN to HSE06. Counted from the valence-band top, the runs put the level (+1/0) at 3.99 eV and the level (0/−1) at 4.26 eV.", "O₂ is taken as no richer than at 1000 K and 1 bar, and all else is at 0 K. With the Fermi level less than 2.82 eV above the valence-band top its energy is below zero, so it would form until it had pushed the Fermi level back.", "Only the nearest neighbours are listed, so longer bonds may be left out. HSE06 often makes so wide a gap too narrow, by a few tenths of an eV or, in the widest, by over 2 eV, so levels may lie further from one edge or both than is given, and one just inside the true gap may be missed. The edges' error also passes into the formation energies of charged states, and of those with a shallow or localised carrier.", "The remaining notes are on the crystal's structure and ground state.", "The crystal lies 6 meV per atom above another structure of this formula, one from the Materials Project in space group P4_2/ncm."]}, "run_times": {"this_property": ["Our DFT code, r²SCAN single point, 6 runs: from 3 s (7 atoms, 100 k-points) to 98 s (63 atoms, 1 k-point, spin-polarised) on 4 vCPUs, summing to 5.2 min.", "Our DFT code, HSE06 single point with band energies (7 atoms, 75 k-points, bands at 2 k-points): 16 s on 16 vCPUs (AMD EPYC).", "Our DFT code, r²SCAN single point with band energies, 2 runs (7 atoms, 243 k-points): 4 s (bands at 4 k-points) and 14 s (bands at 19 k-points) on 4 vCPUs.", "Our DFT code, r²SCAN DFPT Γ-point phonons, permittivity and Born charges with their ground state (7 atoms, 100 k-points, further k-points of its own for the field's response): 16 s on 4 vCPUs (AMD EPYC).", "pydefect, finite-size charge corrections, 15 runs: 2 to 3 s each on 4 vCPUs (AMD EPYC), summing to 39 s.", "Its runs, timed or not, include those on the perfect crystal, and any on an element, but not those behind its hull of competing phases."]}}